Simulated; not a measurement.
{"formula": "Bi2Cu3O8", "space_group": "P2_1/c", "property": "surface energy and work function", "of": {"face": "(0 1 0)", "terminations": ["Bi, with O at 0.61 Å beneath it as cut", "Cu2O4, with Bi at 1.77 Å beneath it as cut"]}, "method": {"name": "r²SCAN on a slab", "program": "dft", "known_error": "In our r²SCAN tests, work functions were 0.2 eV too low on average and up to 0.7 (37 faces of 16 crystals), and five elements' mean surface energies within 21% of measurement; compounds' are untested."}, "notes": ["The surface stress is rough: in our test on one face of a metal, it went from 0.8 to 1.9 N/m with the mesh and the thickness.", "The cut breaks 10.6 Bi–O (2.33 to 2.59 Å) and 3.5 Cu–O (2.34 Å) bonds per nm², for the two new faces together.", "The slab's two sides differ, so its energy and stress are their means, and any pair of numbers is in the order of the terminations.", "The slab is bare and stoichiometric. A learned potential (PET-OMat) chose its cut and starting positions, from which r²SCAN relaxed it, with its middle held. A reconstruction may have been missed, and no other thickness was tried.", "The values leave out spin–orbit coupling.", "The remaining notes are on the crystal's structure and ground state.", "r²SCAN binds monovalent Cu in oxides too weakly against divalent Cu and the metal, by about 0.1 eV for each Cu atom in our test against measurement. So it makes Cu₂O unstable against CuO and Cu, though the real one is stable."], "caution": "The crystal's structure or ground state is in some doubt; see the notes after the results.", "structure": {"cell": {"a": 5.571, "b": 11.557, "c": 5.45, "beta": 110.53}, "sites": [["Bi", "4e", 0.2851, 0.0968, 0.5823], ["Cu", "2a", 0, 0, 0], ["Cu", "4e", 0.2373, 0.7393, 0.2613], ["O", "4e", -0.001, 0.2458, 0.5713], ["O", "4e", 0.1247, 0.5437, 0.2467], ["O", "4e", 0.3181, 0.5064, 0.758], ["O", "4e", 0.4744, 0.7499, 0.0924]], "relaxed_in": "r²SCAN", "starting_structure": "a guess, made by putting other elements into another crystal's structure, and relaxing or resizing it with learned potentials", "slab": {"atoms": 26, "thickness_A": 11.6, "surface_cell": {"a": 5.45, "b": 5.57, "gamma": 110.5}}}, "values": {"mean_surface_energy_J_per_m2": 0.4, "work_function_eV": [4.21, 6.95], "mean_tensile_surface_stress_averaged_over_directions_N_per_m": 1.1, "outer_atoms_move_out_from_slab_middle_A": [{"Bi": -0.07}, {"Cu": -0.2, "O": {"least": -0.28, "greatest": -0.03}}]}, "ground_state": {"method": "r²SCAN", "program": "dft", "energy_above_hull_meV_per_atom": 93, "magnetic_order": "none"}, "notes_on_the_results": {"notes": ["The remaining notes are on the crystal's structure and ground state.", "Learned potentials relaxed some other structures of this formula and put them higher, and DFT didn't calculate them, so one may still be lower.", "By the formula's charges, there are holes on its Cu or its anions, which r²SCAN may spread too far. So the real crystal may have moments or a gap, as most other salts with such holes do in our calculations."]}, "run_times": {"this_property": ["The learned potential PET-OMat, first guess at the structure, which DFT may not use (26 atoms): 8 s on 4 vCPUs (AMD EPYC).", "The learned potential PET-OMat, screening and relaxations of candidate slabs, 3 runs (at most 112 atoms): from 2.6 min (1 face) to 9.7 min (14 faces) on 16 vCPUs (AMD EPYC), summing to 15 min.", "r²SCAN relaxation in a fixed cell, 3 runs (cell with vacuum): from 57 s (26 atoms, 49 k-points, 6 steps) to 8.3 min (78 atoms, 28 k-points, 9 steps) on 16 vCPUs (Intel Xeon), summing to 11 min.", "r²SCAN single point, 6 runs: from 43 s (26 atoms, 600 k-points) to 2.8 min (78 atoms, 50 k-points, cell with vacuum) on 16 vCPUs, summing to 10 min.", "Together these used 9.8 vCPU-hours.", "These runs were for 3 cuts of its faces together."]}}